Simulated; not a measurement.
{"formula": "Hf2CuGe", "space_group": "P2_1/m", "property": "orbital make-up of the electronic states", "method": {"name": "r²SCAN, with Löwdin's projections of the states", "program": "our DFT code", "known_error": "In our tests on 61 crystals, our DFT code and VASP agreed within 0.05 eV on a centre and 1 point on a share nine times in ten, but another choice of orbitals often changes a share by 10 to 60% of itself, and typically moves a centre by 0.1 eV, or by 0.3 for an early metal's d and 0.7 for a metal's p."}, "notes": ["Our DFT code projects the states on free atoms' orbitals, made orthogonal by Löwdin's method, and our own script averages over energy, so counts and shares are approximate.", "A shell's centre is the mean energy of the middle 80% of its filled states, over all its element's atoms, and its marks are the means around their 10% and 90% points. Its count includes its share of the bonds, so a formally empty shell has one too.", "Energies are from the Fermi level, and states are counted down to −12 eV, or −17 for Hf 5d, Ge 4s and Ge 4p. A shell may have gaps between its marks, so its centre is a mean and needn't be a level. Weight in a distant band can pull a mark far out, and the centre too.", "Densities of states are of both spins, and are converged to about 5%, except beside narrow peaks and in dips. Those at the Fermi level are averaged over about 0.1 eV, so beside a steep edge they take in its tail.", "The rest of the states lies in shells that aren't named, such as most elements' outer s, or in no orbital, as between the atoms. Most metals' empty p shells aren't projected on, so their neighbours' counts and shares take in part of that weight.", "These states are calculated without spin–orbit coupling, which would split Hf 5d."], "structure": {"cell": {"a": 5.327, "b": 3.736, "c": 7.577, "beta": 110.67}, "sites": [["Hf", "2e", 0.2042, 0.25, 0.4314], ["Hf", "2e", 0.2113, 0.25, 0.9221], ["Cu", "2e", 0.6535, 0.25, 0.2901], ["Ge", "2e", 0.6564, 0.25, 0.7899]], "relaxed_in": "r²SCAN", "starting_structure": "a calculated one from the Alexandria database"}, "values": {"filled_shells": {"Hf 5d": {"electrons_per_atom": 3.1, "centre_eV": -1.96, "lower_mark_eV": -5.7, "upper_mark_eV": -0.3}, "Cu 3d": {"electrons_per_atom": 9.6, "centre_eV": -3.72, "lower_mark_eV": -4.4, "upper_mark_eV": -2.6}, "Ge 4s": {"electrons_per_atom": 1.3, "centre_eV": -9.2, "lower_mark_eV": -10.4, "upper_mark_eV": -4.2}, "Ge 4p": {"electrons_per_atom": 3.3, "centre_eV": -3.17, "lower_mark_eV": -5.6, "upper_mark_eV": -1.0}}, "states_at_the_fermi_level_per_eV_per_atom": 0.73, "mean_states_per_eV_per_atom_in_ranges_from_the_fermi_level": {"−1.5 to 0 eV": 0.75, "−0.3 to 0 eV": 0.77, "0 to 0.3 eV": 0.6, "0 to 1.5 eV": 0.47}, "shares_at_the_fermi_level_percent": {"Hf 5d": 77, "Cu 3d": 8, "Ge 4p": 6, "the rest": 9}, "states_at_the_fermi_level_per_eV_per_atom_of_its_element": {"Hf 5d": 1.11, "Cu 3d": 0.23, "Ge 4s": 0.012, "Ge 4p": 0.19}}, "ground_state": {"method": "r²SCAN", "program": "our DFT code", "energy_above_hull_meV_per_atom": 50, "magnetic_order": "none"}, "notes_on_the_results": {"notes": ["Within 1.5 eV of the Fermi level the density of states, per eV and atom and averaged over about 0.1 eV, is highest (1.03) at −0.55 eV. It stays above half of that from −0.93 to +0.53 eV. Within 1.5 eV of the Fermi level it is lowest (0.28) at the upper end of that range."]}, "run_times": {"this_property": ["Our DFT code, r²SCAN single point with density of states (8 atoms, 350 k-points, 2,340-point k-mesh for the density of states): 44 s on 16 vCPUs (AMD EPYC)."]}}